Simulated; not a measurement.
{"title": "Electromigration: the electrons' wind on Si as it jumps into a vacancy of TiSi", "method": "Plane-wave PAW DFT, at 570 eV with a Fermi–Dirac smearing of 0.1 eV and no spin–orbit coupling, in a cell of 128 sites at the cold lattice. r²SCAN relaxed this named jump's ends, from shaken starts, and its path, by a nudged elastic band of five images that also tried three routes to the side, and searched its start and top for lower electronic states. Other routes through the crystal weren't searched here. On a spline through that band, and with no further relaxation, 13 images gave self-consistent Hamiltonians on 4×4×4 k-points, which the program projected on s, p and d orbitals on 2×2×2. The highest energy is that of a parabola through the top three. The wind is from our own script, and not from that program. It sets each Hamiltonian into the infinite crystal, solves for the scattered waves at the Fermi level (broadened by 0.06 eV) to all orders, fills them as a current would with one relaxation time for all, and sums their work on the atom and its yielding neighbours. Between images it interpolates the Hamiltonians by a cubic, and takes more points of that wherever the force peaks. PBEsol, RPBE and LAK take the same path, scaled to each one's own volume of the crystal, and start from the same spin state. This is a jump in the bulk, whereas atoms in a thin line mostly move along its boundaries and faces. LAK's energies aren't given.", "our tests": "From cells of 64 sites to ones of 108 or 125, r²SCAN's K changed by 1 to 11% for the own atoms of Al, Cu and Mo, by 9 µΩ·cm (over half of a value near zero) for Rh's, and by 40% for Ni in NiAl. From about 100 sites to twice as many, it changed by 7% for that jump and by 4% for one of Al in CuAl2. Twice as many images changed it by 2% or less for Mn in Cu and Nb in Al3Nb, by 3 and 12 µΩ·cm (17% and nearly all, of values near zero) for Ir in IrAl and Rh in RhSi, and by 6 to 48% for Co in Cu, Rh, Ir, W and Co2Si, whose electronic state seems to switch on the way. A band of 11 images changed it by at most 5% in five crooked jumps, and twice the broadening raised Mo's by 11%. On unrelaxed jumps in PBEsol, a rough second route through the program's own linear response gave the force at the top within about 15% in Cu and Al and 35% in Mo. The single relaxation time is untested, and matters most where electrons and holes nearly cancel.", "lab check": "This method missed its lab check. Against 14 firmly measured effective charges times resistivities, nearly all in noble or simple metals, the main method had the wrong sign in 1 (sodium, whose cold cell distorted), and erred by a factor of 1.7 on average, with a wrong sign counted as tenfold. Against 14 less certain ones it had the wrong sign in 4, and the factor was 3.3. In transition metals its sign was wrong in 3 of 4. Most measurements include the direct force, and laboratories differ severalfold. We found none for Ru, Mo, Rh, Ir, W or a compound.", "host": {"formula": "TiSi", "structure": "FeB type", "space group": "Pnma (62)", "a, b and c in r²SCAN, Å": [6.508, 3.631, 4.991]}, "jump": {"sites": "from the Si site to another", "length, Å": 3.42, "in units of a, b and c": [0.5, 0.0, -0.21], "its path, in r²SCAN": "With its copies this jump leads only along chains. By itself it then carries matter only that way, so K along the jump needn't be that of the drift."}, "result": {"about": "K is the current's work over the whole jump, divided by the jump's length, the charge e and the current density. It's negative where the atom is pushed along the electrons' flow, towards the anode, and K over the metal's resistivity is the wind's part of this jump's effective charge Z*. The field's direct force isn't in it. An element's measured Z* combines all the jumps that carry it through the crystal, and a solute's also has the flow of vacancies around it.", "the wind's coefficient K, in µΩ·cm, for a current along the jump": {"r²SCAN": 93, "PBEsol": 87, "RPBE": 93, "LAK": 100}, "K with the Fermi level 0.05 eV lower and higher, in r²SCAN": [118, 76], "direction": "As calculated, with the current along the jump, the wind pushes it against the electrons' flow in each method, and their range is 14% of their mean. K's real sign may be the opposite, since this method often had the wrong sign against the few, uncertain measurements in transition metals. This record's doubts may reach the sign too.", "K for other currents, over the jump's length in their direction, in r²SCAN": {"along a": 60}, "the size of its mean force at 10 MA/cm², in r²SCAN, eV/µm": 0.093, "the highest energy over the start, with no current, eV": {"r²SCAN": 2.85, "PBEsol": 2.76, "RPBE": 2.57}, "rates": {"about": "The common logarithm of (kT/h) exp(−E/kT), per second, for this jump once the vacancy is there, with the highest energy as E. The prefactor is assumed, so it may be a power of ten or two off. In our tests, larger cells changed such barriers by up to 7%, or by up to about 2.5 powers of ten at 105 °C.", "105 °C": {"r²SCAN": -25.1, "PBEsol": -23.9, "RPBE": -21.4}, "400 °C": {"r²SCAN": -8.2, "PBEsol": -7.5, "RPBE": -6.1}}}, "along the path, in r²SCAN": {"the atom's progress along the jump at each image, Å": [0.06, 0.26, 0.5, 0.77, 1.08, 1.4, 1.72, 2.04, 2.36, 2.67, 2.95, 3.17, 3.37], "energy at each image, eV": [0.0, 0.18, 0.7, 1.5, 2.3, 2.75, 2.85, 2.68, 2.25, 1.52, 0.73, 0.19, 0.0], "K in each stretch between images, µΩ·cm": [-439, -333, -111, 200, 384, 270, 120, 146, 247, 171, 146, 33], "its nearest atoms in r²SCAN, Å": {"at the start": ["2 Si at 2.40", "1 Ti at 2.52", "2 Ti at 2.55", "2 Ti at 2.59", "1 Ti at 2.72", "1 Ti at 2.81"], "at the top": ["2 Ti at 2.28", "1 Ti at 2.52", "1 Ti at 2.72"]}, "the whole defect's resistivity, µΩ·cm per at.%": {"by our script, with Ziman's formula, along the jump": {"at the start": 133.0, "at the middle image": 154.0}, "at the start, as a mean over directions": {"by that formula": 126.0, "by the program's own solver, in r²SCAN": 143.0}}}, "doubts": ["Some of these results are doubtful; see the notes after them."], "series": ["The electrons' wind on the host atoms in conductors for wiring"], "structures, in r²SCAN": {"crystal": {"primitive vectors, Å": [[0.0, 3.6313, 0.0], [0.0, 0.0, 4.9906], [6.5078, 0.0, 0.0]], "atoms, Å": ["Ti 4.3989 0.9078 1.8552", "Ti 2.1089 2.7234 3.1354", "Ti 5.3628 2.7234 4.3505", "Ti 1.145 0.9078 0.6401", "Si 3.5399 0.9078 4.2686", "Si 2.9679 2.7234 0.722", "Si 6.2218 2.7234 1.7733", "Si 0.286 0.9078 3.2173"], "supercell, in primitive vectors": [[0, 0, 2], [2, 2, 1], [-2, 2, -1]]}, "the jump's two sites, Å": [[3.5399, 0.9078, 4.2686], [6.7938, 0.9078, 3.2173]], "the atom and its nearest at the start, from its first site": ["Si 0.053 0 -0.021", "Si -0.563 -1.808 1.435", "Si -0.563 1.807 1.435", "Ti 0.84 0 -2.419", "Ti 1.828 1.827 0.086", "Ti 1.828 -1.826 0.085", "Ti -1.439 1.805 -1.129", "Ti -1.438 -1.805 -1.129", "Ti 0.873 0 2.571", "Ti -2.394 0 1.358", "Si -3.263 0 -1.052", "Si 0.008 3.623 -0.005", "Si 0.008 -3.623 -0.005", "Si 2.727 1.724 -2.395", "Si 2.726 -1.725 -2.396", "Si -0.575 1.813 -3.545", "Si -0.575 -1.813 -3.545", "Si 2.691 -1.813 2.496", "Si 2.691 1.813 2.497", "Ti 4.117 0 1.374", "Ti -2.399 0 -3.636"], "the atom and its nearest at the top, from its first site": ["Si 1.712 0 -0.113", "Ti 1.878 2.26 0.179", "Ti 1.877 -2.26 0.179", "Ti 0.835 -0.001 -2.478", "Ti 4.019 0 1.335", "Ti 0.904 0 2.553", "Si 2.731 1.739 -2.34", "Si 2.731 -1.739 -2.34", "Si -0.506 1.747 1.328", "Si -0.507 -1.748 1.328", "Si 2.703 -1.854 2.537", "Si 2.703 1.854 2.537", "Ti -1.428 1.829 -1.136", "Ti -1.428 -1.829 -1.136", "Ti 5.077 1.842 -1.128", "Ti 5.077 -1.842 -1.128", "Si -0.083 3.69 -0.004", "Si -0.083 -3.69 -0.004", "Si 3.33 -3.705 -1.114", "Si 3.33 3.706 -1.114", "Ti 4.101 0 -3.624"]}, "notes_on_the_results": {"doubts": ["This crystal has few carriers, and our tests were in good metals, so K may be far off."]}, "run_times": ["r²SCAN relaxation of the perfect crystal (8 atoms): 20 s on 8 vCPUs (AMD EPYC).", "r²SCAN relaxations and nudged elastic band in the DFT code (127 atoms): 4,008 s on 16 vCPUs (AMD EPYC).", "r²SCAN single points along a jump, with their models in local orbitals, in the DFT code (127 atoms): 3,272 s on 32 vCPUs (AMD EPYC).", "PBEsol stresses of the perfect crystal, for its volume, in the DFT code (8 atoms): 35 s on 8 vCPUs (AMD EPYC).", "PBEsol single points along a jump, with their models in local orbitals, in the DFT code (127 atoms): 9,446 s on 32 vCPUs (Intel Xeon).", "RPBE stresses of the perfect crystal, for its volume, in the DFT code (8 atoms): 35 s on 8 vCPUs (AMD EPYC).", "RPBE single points along a jump, with their models in local orbitals, in the DFT code (127 atoms): 3,576 s on 32 vCPUs (Intel Xeon).", "LAK stresses of the perfect crystal, for its volume, in the DFT code (8 atoms): 43 s on 8 vCPUs (AMD EPYC).", "LAK single points along a jump, with their models in local orbitals, in the DFT code (127 atoms): 7,182 s on 32 vCPUs (Intel Xeon).", "r²SCAN residual resistivity in the DFT code (127 atoms): 427 s on 16 vCPUs (AMD EPYC)."]}